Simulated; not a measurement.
{"formula": "ZrPd5In4", "space_group": "P4/mmm", "property": "Bader charges", "method": {"name": "r²SCAN, with Bader's analysis of the density", "program": "our DFT code", "known_error": "In our tests on over 100 crystals, our DFT code's and VASP's mean charges of an element differed by 0.01 e in the median, and by about 0.3 e at most, in perchlorates, where our DFT code's match a calculation with all the electrons."}, "notes": ["Sites are numbered by element in the order of the structure's list, and are given only where an element's atoms differ by 0.05 e or more.", "A Bader charge is not an oxidation state: in a salt it's usually smaller, and in an alloy it also counts how the atoms share the space.", "Our own script averages the atoms' charges, and gives any maximum of the density on a bond between two like atoms of a non-metal or metalloid to those atoms.", "Electrons between the atoms, as in an electride, count as an atom's unless the density has a maximum there."], "values": {"mean_charges_e": {"Zr": 1.72, "Pd": -0.78, "In": 0.55}, "charges_of_unlike_sites_e": {"Pd1": -0.6, "Pd2": -1.04, "Pd3": -0.62, "In1": 0.48, "In2": 0.61}, "mean_basin_volumes_Å3": {"Zr": 13.1, "Pd": 19.4, "In": 17.1}}, "structure": {"cell": {"a": 3.346, "c": 15.925}, "sites": [["Zr", "1a", 0, 0, 0], ["Pd", "1d", 0.5, 0.5, 0.5], ["Pd", "2h", 0.5, 0.5, 0.0951], ["Pd", "2h", 0.5, 0.5, 0.3029], ["In", "2g", 0, 0, 0.201], ["In", "2g", 0, 0, 0.4003]], "relaxed_in": "r²SCAN", "starting_structure": "a calculated one from the Alexandria database"}, "ground_state": {"method": "r²SCAN", "program": "our DFT code", "energy_above_hull_meV_per_atom": 68, "magnetic_order": "none"}, "run_times": {"this_property": ["Our DFT code, r²SCAN single point with Bader charges (10 atoms, 484 k-points): 52 s on 4 vCPUs (Intel Xeon)."]}}